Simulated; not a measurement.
{"formula": "CH6CaCl3N3", "space_group": "Pnma", "property": "electric field gradients and quadrupole couplings", "method": {"name": "r²SCAN+rVV10", "program": "dft", "known_error": "In our tests on 74 crystals, 83 quadrupole couplings of various elements lay typically 10% from the measured ones, and within 25% four times in five, though small ones can be far off."}, "notes": ["The gradients are for atoms at rest. Vzz is the tensor's principal value of largest size. A coupling is the size of eQVzz/h, for the isotope's tabulated quadrupole moment Q (Stone, IAEA, INDC(NDS)-0833, 2021). A site's number counts its element's sites in the structure's order.", "Our tests had no ²H, and no ¹⁴N in a molecule. Where water or a CH₃, NH₃ or NH₄ group turns, a measured coupling is an average, and can be far smaller.", "The remaining notes are on the crystal's structure and ground state.", "The gap in r²SCAN+rVV10 is typically 20 to 30% too narrow, by our tests."], "caution": "The crystal's structure or ground state is in some doubt; see the notes after the results.", "structure": {"cell": {"a": 6.971, "b": 8.742, "c": 14.577}, "sites": [["Ca", "4c", 0.0143, 0.25, 0.2406], ["C", "4c", 0.1852, 0.25, 0.5901], ["N", "4c", 0.1761, 0.25, 0.6812], ["N", "8d", 0.1884, 0.1183, 0.5445], ["H", "8d", 0.1876, 0.1513, 0.7171], ["H", "8d", 0.1902, 0.0166, 0.5775], ["H", "8d", 0.1988, 0.1154, 0.4753], ["Cl", "4c", 0.2837, 0.25, 0.107], ["Cl", "8d", 0.2457, 0.543, 0.822]], "relaxed_in": "r²SCAN+rVV10", "starting_structure": "a calculated one from the Alexandria database"}, "values": {"sites": {"Ca": {"Vzz_1e21_V_per_m2": -1.3, "asymmetry": 0.04, "isotope": "43Ca", "quadrupole_coupling_size_MHz": 1.28, "highest_NQR_line_MHz": 0.275}, "C": {"Vzz_1e21_V_per_m2": 2.7, "asymmetry": 0.02}, "N1": {"Vzz_1e21_V_per_m2": -8.57, "asymmetry": 0.33, "isotope": "14N", "quadrupole_coupling_size_MHz": 4.23, "highest_NQR_line_MHz": 3.52}, "N2": {"Vzz_1e21_V_per_m2": -8.72, "asymmetry": 0.3, "isotope": "14N", "quadrupole_coupling_size_MHz": 4.31, "highest_NQR_line_MHz": 3.56}, "H1": {"Vzz_1e21_V_per_m2": 3.45, "asymmetry": 0.2, "isotope": "2H", "quadrupole_coupling_size_MHz": 0.238, "highest_NQR_line_MHz": 0.19}, "H2": {"Vzz_1e21_V_per_m2": 3.5, "asymmetry": 0.19, "isotope": "2H", "quadrupole_coupling_size_MHz": 0.242, "highest_NQR_line_MHz": 0.193}, "H3": {"Vzz_1e21_V_per_m2": 3.48, "asymmetry": 0.2, "isotope": "2H", "quadrupole_coupling_size_MHz": 0.24, "highest_NQR_line_MHz": 0.192}, "Cl1": {"Vzz_1e21_V_per_m2": -0.32, "asymmetry": 0.18, "Vzz_axis": "along b (towards a neighbouring H)", "isotope": "35Cl", "quadrupole_coupling_size_MHz": 0.625, "highest_NQR_line_MHz": 0.314}, "Cl2": {"Vzz_1e21_V_per_m2": -0.5, "asymmetry": 0.32, "Vzz_axis": "at 38° to the line to its nearest atom, an H", "isotope": "35Cl", "quadrupole_coupling_size_MHz": 0.987, "highest_NQR_line_MHz": 0.502}}}, "ground_state": {"method": "r²SCAN+rVV10", "program": "dft", "energy_above_hull_meV_per_atom": 27, "magnetic_order": "none"}, "notes_on_the_results": {"notes": ["By Löwdin's projections, Cl1's p orbital along the axis of Vzz holds 1.87 electrons, and the two across it 1.86 each on average; Cl2's p orbital along the axis of Vzz holds 1.87 electrons, and the two across it 1.86 each on average. These counts move charge from anions to cations, so they compare only between sites with like neighbours, and to about 0.03 electron. In our tests an imbalance of under 0.2 electron followed the gradient poorly.", "The remaining notes are on the crystal's structure and ground state.", "The crystal's relaxation moved far from the starting structure."]}, "run_times": {"this_property": ["r²SCAN+rVV10 single point with electric field gradients (56 atoms, 48 k-points): 23 s on 16 vCPUs (Intel Xeon).", "r²SCAN+rVV10 single point (56 atoms, 48 k-points): 34 s on 16 vCPUs (Intel Xeon).", "Together these used 15 vCPU-minutes."]}}